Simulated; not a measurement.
{"formula": "Hf7ZrO16", "space_group": "P1", "property": "point defect", "of": {"defect": "Nb on Hf's site", "site": ["Hf", "1a", 0.0167, 0.0165, 0.4999]}, "method": {"name": "DD-RSH-CAM supercell at one k-point, with the atoms held where r²SCAN left them after a search in PBEsol, and corrected for its size", "program": "VASP 6.6.1, with our DFT code for the band gap and the permittivities, and pydefect 0.10.1 for the correction", "known_error": "Seventeen donors' levels were 0.19 eV from measured ones on average, but the six deeper than 0.1 eV were 0.4 off and the worst 1.7."}, "notes": ["Charges from +1 to −1 were calculated, in a supercell of 96 atoms whose images lie 10.1 Å apart. There, at one mean-value k-point, away from Γ, VASP relaxed eleven defect structures with PBEsol, and then, with r²SCAN, the best at each charge that the defect held. A relaxation stops, often at its first step in the second functional, once it is predicted to gain under 4 meV more in the first or 8 meV in the second, and that gain is counted. One that runs out of steps may have up to 50 meV left. The size correction (after Kumagai and Oba) uses a static permittivity of 20 to 24 by axis. Of three sites it is on the one that is lowest at a charge of +1, by 0.00 and 0.01 eV in PBEsol. Its other charges were started only there, and on another site its levels may differ. Of the seven sites that Hf has, only three were calculated.", "Where Nb has a partly filled d or f shell, its levels are less sure, since its structures and spins are r²SCAN's, and a hybrid too can misplace such a shell.", "Each charge's spin was chosen in PBEsol, at a k-point that splits degenerate levels, so a higher one may be the true one. Only the nearest neighbours are listed, so longer bonds may be left out.", "The remaining notes are on the crystal's structure and ground state.", "The gap in r²SCAN is typically 20 to 30% too narrow, by our tests."], "structure": {"cell": {"a": 7.137, "b": 7.146, "c": 7.276, "alpha": 119.25, "beta": 119.16, "gamma": 90.33}, "sites": [["Hf", "1a", 0, 0, 0], ["Hf", "1a", 0.0167, 0.0165, 0.4999], ["Hf", "1a", 0.0326, 0.5323, 0.5653], ["Hf", "1a", 0.0493, 0.5493, 0.065], ["Hf", "1a", 0.4997, 0.4991, 0.0001], ["Hf", "1a", 0.5324, 0.0313, 0.5646], ["Hf", "1a", 0.5497, 0.0486, 0.0646], ["Zr", "1a", 0.5174, 0.5161, 0.5013], ["O", "1a", 0.0004, 0.8604, 0.6645], ["O", "1a", 0.1216, 0.3709, 0.7642], ["O", "1a", 0.1782, 0.928, 0.3012], ["O", "1a", 0.1861, 0.5481, 0.398], ["O", "1a", 0.3207, 0.1787, 0.1639], ["O", "1a", 0.3693, 0.7268, 0.8975], ["O", "1a", 0.389, 0.1384, 0.8005], ["O", "1a", 0.4096, 0.6602, 0.2634], ["O", "1a", 0.5011, 0.359, 0.6654], ["O", "1a", 0.6224, 0.8726, 0.7653], ["O", "1a", 0.6784, 0.4272, 0.2992], ["O", "1a", 0.6877, 0.0481, 0.3991], ["O", "1a", 0.8202, 0.6811, 0.1643], ["O", "1a", 0.8688, 0.2279, 0.8988], ["O", "1a", 0.8918, 0.6402, 0.802], ["O", "1a", 0.9104, 0.1598, 0.2646]], "relaxed_in": "r²SCAN", "starting_structure": "an ordered model of a disordered alloy, made by putting other elements into a structure from the Materials Project or the Crystallography Open Database and relaxing it with the learned potential PET-OMat"}, "values": {"host_band_gap_eV": 6.95, "stable_charges": [1, 0, -1], "transition_levels": [{"charges": "+1/0", "above_valence_band_eV": 4.1, "below_conduction_band_eV": 2.85}, {"charges": "0/-1", "above_valence_band_eV": 4.72, "below_conduction_band_eV": 2.23}]}, "ground_state": {"method": "r²SCAN", "program": "our DFT code", "energy_above_hull_meV_per_atom": 20, "magnetic_order": "none"}, "notes_on_the_results": {"notes": ["VASP then ran DD-RSH-CAM on three of the defect's structures and on the perfect cell, with the atoms held. Those are the states that were stable in r²SCAN or might become so, and the hybrid hasn't tested any other charge. The valence-band top is the perfect cell's highest level, moved by r²SCAN's step from its k-point to the true top, and the gap of 7.0 eV is DD-RSH-CAM's by our DFT code. These values leave out spin–orbit coupling, which narrows the ground state's gap by 0.04 eV. DD-RSH-CAM's share of exact exchange falls from 100% at short range to 21% at long range, which is the inverse of the crystal's electronic permittivity, and is half way between at 0.3 Å. Where a band edge is made of d levels whose shell isn't full, DD-RSH-CAM's gap can be far too wide: by 1 to 3 eV in the monoxides from MnO to NiO (Liu et al., 2020, J. Phys.: Condens. Matter 32, 015502). In our tests it is 0.7 eV too wide in TiO₂, whose shell is empty, and in LiCoO₂, whose cobalt has no moment, it is 6.5 eV where HSE06 gives 4.2.", "As the Fermi level rises through the gap, the defect's charge goes from +1 to 0, then −1. (+1/0) lies 4.10 eV above the valence-band top and 2.85 eV below the conduction-band bottom. (0/−1) lies 4.72 eV above the valence-band top and 2.23 eV below the conduction-band bottom.", "Counting from the valence-band top, the study from r²SCAN's energies, in HSE06's gap of 5.9 eV, has (+1/0) at 3.75 eV; (0/−1) at 4.21 eV. That puts (+1/0) 2.15 eV and (0/−1) 1.69 eV below HSE06's conduction-band bottom.", "At a charge of +1, it has 7 O at 1.93 to 2.24 Å, where Hf had 7 O at 2.03 to 2.25 Å. At a charge of 0, with one unpaired electron and 93% of the atoms' spin on one Nb, it has 7 O at 2.06 to 2.28 Å, where Hf had 7 O at 2.03 to 2.25 Å. At a charge of −1, with two unpaired electrons and 93% of the atoms' spin on one Nb, it has 7 O at 2.14 to 2.33 Å, where Hf had 7 O at 2.03 to 2.25 Å."]}, "run_times": {"this_property": ["Our DFT code, r²SCAN DFPT permittivity and Born charges with their ground state (24 atoms, 48 k-points, 48-point k-mesh for the density and further k-points of its own for the field's response): 5 s on one H100 GPU.", "Our DFT code, RPA@r²SCAN dielectric matrix at one q-point with its ground state (24 atoms, 4 k-points, 1,117 empty bands, 150 eV screening cutoff): 52 s on 16 vCPUs (AMD EPYC).", "Our DFT code, DD-RSH-CAM single point (24 atoms, 3×3×3 k-mesh): 3.0 min on 16 vCPUs (AMD EPYC).", "Our DFT code, DD-RSH-CAM's screened stand-in single point with band energies (24 atoms, 3×3×3 k-mesh, bands at 3 k-points): 3.6 min on 16 vCPUs (Intel Xeon).", "Our DFT code, r²SCAN single point (24 atoms, 48 k-points): 9 s on 16 vCPUs (AMD EPYC).", "Our DFT code, HSE06 single point with band energies (24 atoms, 3×3×3 k-mesh, bands at 3 k-points): 2.9 min on 16 vCPUs (AMD EPYC).", "Our DFT code, r²SCAN single point with band energies (24 atoms, 4×4×4 k-mesh, bands at 4 k-points): 17 s on 16 vCPUs (AMD EPYC).", "Our DFT code, r²SCAN DFPT Γ-point phonons, permittivity and Born charges with their ground state (24 atoms, 48 k-points, 48-point k-mesh for the density and further k-points of its own for the field's response): 2.4 min on 16 vCPUs (AMD EPYC).", "pydefect, finite-size charge corrections, 13 runs: 2 to 3 s each on 4 vCPUs, summing to 28 s.", "Its runs, timed or not, include those on the perfect crystal, and the semilocal search for the defect's structures."]}}